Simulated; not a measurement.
{"formula": "K3FeAs2O6", "space_group": "P-3m1", "property": "magnetocrystalline anisotropy and orbital moments", "method": {"name": "r²SCAN with spin–orbit coupling, in the projected form, by second variation", "program": "dft", "known_error": "On insulators with first-row d³ or high-spin d⁵ ions in our tests, it missed the measured anisotropy by up to 0.35 meV per magnetic atom. On eight of those in the DFT code, second variation missed by up to 0.13 meV, which was half of that crystal's measured value, and gave the wrong sign for one with a tiny anisotropy. r²SCAN has no unique form for spins that can tilt. On 60 random magnets with small cells, in the DFT code but with older PAW data and coarser k-meshes, the spin–orbit part in its multicollinear form, which we trust less, differed from the projected form's by a median of 21%, and had the other sign for 6. In the projected form, second variation came within 10% of self-consistent runs for 56 of the 58 of those that had both."}, "notes": ["These values belong to the calculated collinear order, which may well not be the real one, and another order would have others.", "The anisotropy is for 0 K, and includes the dipolar energy. We haven't tested the orbital moments against measurements.", "The remaining notes are on the crystal's structure and ground state.", "In our tests on oxides, the gap in r²SCAN with a U missed measured ones by 0.5 eV on average, and was about as often too wide as too narrow.", "r²SCAN+U can choose the wrong magnetic order, or give one to a crystal that really has none."], "values": {"anisotropy_constant_MJ_per_m3": 0.06, "anisotropy_energy_meV_per_magnetic_atom": 0.07, "easy_axis": "a", "hard_axis": "[0.50 1 0.72]", "direction_is_clear_of_the_known_error": false, "orbital_moments_μB": {"spins along a": {"Fe": 0.02}, "spins along [0.50 1 −0.69]": {"Fe": 0.02}}}, "structure": {"cell": {"a": 5.609, "c": 6.875}, "sites": [["K", "1a", 0, 0, 0], ["K", "2d", "1/3", "2/3", 0.3324], ["Fe", "1b", 0, 0, 0.5], ["As", "2d", "1/3", "2/3", 0.7884], ["O", "6i", 0.1702, 0.8298, 0.6772]], "relaxed_in": "r²SCAN+U (U = 2.5 eV on Fe)", "starting_structure": "a calculated one from the Alexandria database"}, "ground_state": {"method": "r²SCAN+U", "program": "dft", "energy_above_hull_meV_per_atom": 32, "magnetic_order": "antiferromagnetic"}, "notes_on_the_results": {"notes": ["In the calculated order, spins are opposed in 2/3 of the Fe–Fe pairs at 5.61 Å and in none at 6.87 Å. The real crystal's pattern can be another.", "Spin–orbit coupling is added to the collinear state by second variation. In r²SCAN the spin moments within atomic spheres are Fe ±3.95, O ±0.07 μB. This calculation leaves out the U, so its moments and gap differ from the ground state's. Without spin–orbit coupling, and on a rough k-mesh, the gap is about 1.3 eV.", "The easiest direction comes out as a. Spins along [0.50 1 −0.69] cost 0.070 meV per magnetic atom more, and along [0.50 1 0.72], the hardest, 0.113. The barrier between the first two is K = 0.060 MJ/m³. In our tests on insulators semilocal functionals have missed by as much as this K, so which direction is easiest is in some doubt. The order has less symmetry than the crystal, and this is for the domain whose spins are reversed by the shortest step along [110] and kept by that along a.", "In meV per magnetic atom, the energy along [0.50 1 −0.69] less that along a is made of +0.050 from spin–orbit coupling in second variation and +0.020 from the dipolar fields between the atoms (without a sample's shape). Half the change in each element's spin–orbit energy is K +0.000, Fe +0.012, As +0.030, O +0.008. That splits what two elements cause together equally between them, and would add up to the first part if second order were exact.", "Orbital moments are means over a site's atoms, projected on orthogonalised (Löwdin) atomic orbitals, in second variation, and positive where parallel to the atom's spin.", "The dipolar part is summed over the spin density of the run without spin–orbit coupling. It leaves out each atom's field on itself, taking an atom to be all the points that lie nearest to it.", "In its projected form, r²SCAN sees the spin density only along the direction that is being tested, so a tilt of the spins away from that direction has no exchange field.", "The finest k-mesh has 192 points, with a smearing of 0.05 eV. The directions are compared by their free energies at that smearing. The PAW data and the cutoff, of 594 eV, are the defaults of the DFT code."]}, "run_times": {"this_property": ["r²SCAN single point (24 atoms, 24 k-points, spin-polarised): 18 s on 4 vCPUs (Intel Xeon).", "NumPy and SciPy, dipolar sum over the spin density: 14 s on 4 vCPUs (Intel Xeon).", "r²SCAN single point with force-theorem magnetic anisotropy, continued from the converged state, 2 runs (24 atoms, 24 k-points, spin-polarised): 53 s and 3.0 min (192-point k-mesh for the non-self-consistent bands) on 4 vCPUs (Intel Xeon).", "Together these used 18 vCPU-minutes."]}}